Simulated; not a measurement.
{"formula": "LuNbO4", "space_group": "C2/c", "property": "point defect", "of": {"defect": "Mg on Lu's site"}, "method": {"name": "r²SCAN supercell at one k-point, searched from several starting structures in PBEsol, relaxed in VASP, given its energies by single points in our DFT code, corrected for its size, and set against HSE06's band edges", "program": "VASP 6.6.1 for the supercells' structures, with our DFT code for their energies, our DFT code for the band edges and the permittivity, and pydefect 0.10.1 for the correction", "known_error": "Twenty-four acceptors' levels were 0.26 eV from measured ones on average, and mostly too deep; formation energies were 0.5 eV off for Schottky and Frenkel pairs, nearly all in halides, and a like calculation of neutral oxygen vacancies was 0.8 eV off. All those tests but the oxygen vacancies' had VASP's energies for the supercells, and not our DFT code's. The cells weren't relaxed again in our DFT code, which would usually change the energies only slightly."}, "notes": ["Charges from +3 to −1 were calculated, in a supercell of 60 atoms whose images lie 9.7 Å apart. There, at one mean-value k-point, away from Γ, VASP relaxed 14 defect structures with PBEsol, and then, with r²SCAN, the best at each charge that the defect held. A relaxation stops, often at its first step in the second functional, once it is predicted to gain under 4 meV more in the first or 8 meV in the second, and that gain is counted. One that runs out of steps may have up to 50 meV left. The size correction (after Kumagai and Oba) uses a static permittivity of 14 to 30 by axis.", "The remaining notes are on the crystal's structure and ground state.", "In a wide-gap oxide of Ti, V, Nb, Ta, Mo or W, the gap in r²SCAN is typically 0 to 15% below the measured edge of absorption, by our tests."], "caution": "Some of these results are doubtful; see the notes after them.", "structure": {"cell": {"a": 7.014, "b": 10.833, "c": 5.054, "beta": 132.17}, "sites": [["Lu", "4e", 0, 0.1282, 0.25], ["Nb", "4e", 0, 0.6097, 0.25], ["O", "8f", 0.1651, 0.2881, 0.6631], ["O", "8f", 0.2499, 0.0324, 0.793]], "relaxed_in": "r²SCAN", "starting_structure": "a calculated one from the Materials Project"}, "values": {"host_band_gap_eV": 5.23, "stable_charges": null, "transition_levels": [{"charges": "+3/+2", "above_valence_band_eV": 0.34, "below_conduction_band_eV": 4.88}, {"charges": "+2/+1", "above_valence_band_eV": null, "below_conduction_band_eV": null}, {"charges": "+1/-1", "above_valence_band_eV": null, "below_conduction_band_eV": null}], "formation_energy_with_fermi_level_at_valence_band_top_eV": {"+3": null, "+2": null, "+1": null, "-1": 3.25}, "formation_energy_with_fermi_level_in_mid_gap_eV": 0.64, "growth_for_these_energies": {"favours_the_defect": "most", "chemical_potentials_from_elements_at_0_K_eV": {"Mg": -4.93, "Lu": -8.45}, "in_equilibrium_with": ["O₂ gas at 1000 K and 1 bar", "solid Mg₄Nb₂O₉ from the Materials Project", "solid MgNb₂O₆ from the Materials Project"]}, "unpaired_electrons": {"+3": null, "+2": null, "+1": 0, "-1": 0}}, "ground_state": {"method": "r²SCAN", "program": "our DFT code", "energy_above_hull_meV_per_atom": 0, "magnetic_order": "none"}, "notes_on_the_results": {"notes": ["Aligned by the mean electrostatic potential, HSE06's valence-band top lies 0.73 eV below r²SCAN's, and its conduction-band bottom 0.45 eV above r²SCAN's, whose gap is 4.04 eV with the supercell's settings. Unless it is said below, a deep level stays put while those edges move, so its depth changes by that edge's shift.", "The formation energies and levels are from single points in our DFT code with r²SCAN, at the same k-point, on the structures that VASP relaxed: the perfect cell's and the defect's at charges of +3, +2, +1 and −1, and also as the trapped hole distorts it. The elements' energies are our DFT code's too, as the chemical potentials are. The structures, the spins, the orbitals that decide which states count and the relaxation that follows a capture are VASP's. So are r²SCAN's own gap and band edges above, and the energy by which the perfect crystal traps a carrier, which therefore compares only roughly with the energies here.", "At a charge of −1, it has 8 O at 2.17 to 2.52 Å, where Lu had 8 O at 2.27 to 2.37 Å. At a charge of +2, with one unpaired electron and 84% of the atoms' spin on two O, it has 6 O at 2.01 to 2.33 Å, where Lu had 8 O at 2.27 to 2.37 Å (of which 2 O are now 2.58 to 2.88 Å away), and lies 0.5 Å off the site, and one O atom has moved 1.0 Å towards the defect's site. At a charge of +3, it has 6 O at 2.00 to 2.24 Å, where Lu had 8 O at 2.27 to 2.37 Å (of which 2 O are now 2.67 to 2.75 Å away), and lies 0.6 Å off the site, and one O atom has moved 1.4 Å towards the defect's site.", "At a charge of +1 it or the atoms near it can rearrange, but the best such structure that was found misses being stable by 0.70 eV where it comes nearest: it has 6 O at 2.00 to 2.21 Å, where Lu had 8 O at 2.27 to 2.37 Å (of which 2 O are now 2.77 to 2.93 Å away), and lies 0.4 Å off the site, and one O atom has moved 1.6 Å off its site.", "The following capture's numbers are only for information, and aren't settled, since one of its two states is never stable. At a charge of 0 the defect can capture an electron from the conduction-band bottom, which frees 4.61 eV. The atoms then move, by 3.2 amu^½ Å in mass-weighted distance, and give 1.09 eV to phonons, so the emission peaks at 3.53 eV. Of that relaxation, 0.32 eV is the correction for the cell's size, mostly for the ions' polarisation beyond it. The motion and its forces are only those within the cell. By the forces that set off that motion, the phonons' mean energy is 51 meV, and so the Huang–Rhys factor is 21. That makes the band 0.55 eV wide at half its height in the cold, and 0.64 eV at 300 K. The two states' parabolas cross 2.9 eV up, which is the classical barrier to capture without light. Any error in HSE06's gap passes into these energies. This capture is at the level (0/−1), 0.61 eV above the valence-band top and 4.61 eV below the conduction-band bottom. That isn't among the levels above, since the state at a charge of 0 misses being stable by 0.27 eV where it comes nearest. In that state the hole traps itself. 57% of its orbital is on one O, with 22% in all on two more O nearby. The first O's 2 bonds to Nb, of 1.91 to 2.36 Å, lengthen by 0.08 Å, its bond to Lu, of 2.25 Å, lengthens by 0.07 Å, and its bond to Mg, of 2.51 Å, lengthens by 0.25 Å.", "The closed shell at a charge of +1 came out unstable beside a stable open one, from whose structure it wasn't started. So a lower form or spin of it may have been missed, and its energy and levels aren't settled.", "These numbers aren't settled, and are only for information. With the Fermi level at the valence-band top, the formation energy came out at 2.18 eV at a charge of +1.", "With the Fermi level at the valence-band top, the formation energy is 2.64 eV at a charge of 0. By these runs that charge is never stable.", "O₂ is taken as no richer than at 1000 K and 1 bar, and all else is at 0 K. With the Fermi level less than 1.97 eV below the conduction-band bottom its energy is below zero, so it would form until it had pushed the Fermi level back.", "The level (+3/+2) lies inside r²SCAN's own valence band, and would leave the gap if it moved with that edge to HSE06's. By this method, the last hole at a charge of +3 is bound hardly more deeply, if at all, than one that traps itself in the perfect crystal, which gains 0.30 eV with its self-interaction avoided. So it may belong or pass to the host, and that charge may not be stable. This Mg has no valence electron left to give once the defect's charge is −1, so at +3 the further holes are on the host's atoms, some of which may have formed a new bond. Only the nearest neighbours are listed, so longer bonds may be left out. In such a compound of Nb, HSE06's gap may be too wide as well as too narrow, and the levels' depths err with it. The edges' error also passes into the formation energies of charged states, and of those with a shallow or localised carrier.", "With two or more holes, this defect may have a lower structure than the search found, since two O atoms can then bond, and not every pair was tried. So the values that this is likeliest to change aren't given, and the others are for the structures that were found."]}, "run_times": {"this_property": ["Our DFT code, r²SCAN single point, 7 runs: from 7 s (12 atoms, 75 k-points) to 67 s (60 atoms, 1 k-point, spin-polarised, charged cell) on 4 vCPUs, summing to 3.8 min.", "Our DFT code, HSE06 single point with band energies (12 atoms, 45 k-points, bands at 6 k-points): 54 s on 16 vCPUs (AMD EPYC).", "Our DFT code, r²SCAN single point with band energies, 2 runs (12 atoms, 128 k-points): 8 s (bands at 4 k-points) and 33 s (bands at 15 k-points) on 4 vCPUs.", "Our DFT code, r²SCAN DFPT Γ-point phonons, permittivity and Born charges with their ground state (12 atoms, 75 k-points, further k-points of its own for the field's response): 22 s on 16 vCPUs (AMD EPYC).", "pydefect, finite-size charge corrections, 24 runs: 2 to 5 s each on 4 vCPUs, summing to 57 s.", "Its runs, timed or not, include those on the perfect crystal, and any on an element, but not those behind its hull of competing phases."]}}